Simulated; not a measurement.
{"formula": "SrCa3Ti4O12", "space_group": "Pm", "property": "elastic stiffness", "method": {"name": "r²SCAN, from the stresses under strains of about 1% with the atoms relaxed, at 0 K", "program": "dft", "known_error": "In our tests of r²SCAN on semiconductors and insulators without moments, the bulk modulus was typically 6% from the measured one (167 crystals), and the shear modulus 4%, mostly too high (57)."}, "notes": ["The constants are the independent ones, in Voigt's notation, with x along a and y in the plane of a and b.", "The first three moduli are a polycrystal's, as Hill's means of Reuss's and Voigt's bounds, and they give the sound speeds and the Debye temperature. The hydrostatic bulk modulus is a single crystal's, in the limit of zero pressure. The minimum conductivity is Cahill's estimate of what vibrations alone would carry in the same solid fully disordered, at high temperature, and isn't the crystal's.", "An elastically stable crystal can still have unstable vibrations.", "The remaining notes are on the crystal's structure and ground state.", "The gap in r²SCAN is typically 20 to 30% too narrow, by our tests."], "structure": {"cell": {"a": 5.421, "b": 7.679, "c": 5.462, "beta": 89.87}, "sites": [["Sr", "1a", -0.0031, 0, -0.0026], ["Ca", "1a", 0.4854, 0, 0.5129], ["Ca", "1b", 0.497, 0.5, 0.4457], ["Ca", "1b", 0.9851, 0.5, 0.9358], ["Ti", "2c", 0.4865, 0.252, 0.9775], ["Ti", "2c", 0.9892, 0.2535, 0.4719], ["O", "1a", 0.5466, 0, 0.9554], ["O", "1a", 0.926, 0, 0.4778], ["O", "1b", 0.0665, 0.5, 0.4864], ["O", "1b", 0.4225, 0.5, 0.0045], ["O", "2c", 0.2179, 0.2267, 0.7586], ["O", "2c", 0.2865, 0.2126, 0.267], ["O", "2c", 0.7154, 0.291, 0.6954], ["O", "2c", 0.7848, 0.2871, 0.1919]], "relaxed_in": "r²SCAN", "starting_structure": "a calculated one from the Materials Project"}, "values": {"bulk_modulus_GPa": 161, "shear_modulus_GPa": 89.6, "young_modulus_GPa": 227, "poisson_ratio": 0.27, "elastically_stable": true, "elastic_constants_GPa": {"C11": 281, "C12": 111, "C13": 95.5, "C22": 274, "C23": 109, "C33": 268, "C44": 112, "C55": 65.1, "C66": 111, "C15": 5.1, "C25": 5.1, "C35": 2.2, "C46": 0.7}, "density_g_per_cm3": 4.32, "hydrostatic_bulk_modulus_GPa": 161, "bulk_modulus_bounds_GPa": [161, 161], "shear_modulus_bounds_GPa": [87.7, 91.6], "universal_anisotropy_index": 0.22, "bulk_over_shear_modulus": 1.8, "young_moduli_along_x_y_z_GPa": [224, 208, 214], "linear_compressibilities_along_x_y_z_per_TPa": [2.04, 1.96, 2.21], "longitudinal_sound_speed_km_per_s": 8.06, "transverse_sound_speed_km_per_s": 4.56, "mean_sound_speed_km_per_s": 5.07, "debye_temperature_K": 671, "minimum_lattice_thermal_conductivity_W_per_m_K": 1.9}, "ground_state": {"method": "r²SCAN", "program": "dft", "energy_above_hull_meV_per_atom": 11, "magnetic_order": "none"}, "run_times": {"this_property": ["r²SCAN relaxation in a fixed cell for the elastic constants, 3 runs (20 atoms, 90 k-points): from 75 s to 3.0 min (both of those: 7 steps) on 4 vCPUs, summing to 6.3 min.", "r²SCAN relaxation in a fixed cell for the elastic constants, 5 runs (20 atoms, 90 k-points): from 30 s to 75 s (both of those: 9 steps) on 16 vCPUs, summing to 4.3 min.", "r²SCAN relaxation in a fixed cell for the elastic constants (20 atoms, 90 k-points, 10 steps): 6 s on one H100 GPU.", "Together these used 94 vCPU-minutes and 6 s of an H100."]}}